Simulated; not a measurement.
{"formula": "NaIn(IO3)4", "space_group": "P2_1/c", "property": "band gap", "method": {"name": "HSE06, without phonons or spin–orbit coupling, but for the values that name the coupling", "program": "dft", "known_error": "In our tests on crystals other than halides to which it gave 4 to 6 eV, HSE06 missed 14 measured band gaps by 0.4 eV on average, nearly always too narrow, and 28 edges of absorption by as much, either way."}, "notes": ["HSE06's band edges were sought on its k-mesh, at points where the ground state's bands lie at or near their edges, and where its own levels pointed to a narrower gap. So a place that symmetry doesn't fix is usually taken from those bands, and is only rough.", "The change that spin–orbit coupling makes to the gap is from HSE06 made self-consistent with it.", "Coordinates of k are in the reciprocal axes of the conventional cell."], "structure": {"cell": {"a": 7.222, "b": 4.897, "c": 15.388, "beta": 101.09}, "sites": [["Na", "2a", 0, 0, 0], ["In", "2b", 0.5, 0, 0], ["I", "4e", 0.1672, 0.0753, 0.3371], ["I", "4e", 0.3169, 0.5125, 0.1413], ["O", "4e", 0.0469, 0.7336, 0.7066], ["O", "4e", 0.1026, 0.1615, 0.5953], ["O", "4e", 0.2448, 0.1799, 0.9277], ["O", "4e", 0.2978, 0.7436, 0.5481], ["O", "4e", 0.3279, 0.188, 0.2665], ["O", "4e", 0.496, 0.2118, 0.6078]], "relaxed_in": "r²SCAN+rVV10", "starting_structure": "a calculated one from the Materials Project"}, "values": {"band_gap_eV": 4.51, "gap_type": "indirect", "valence_top_at": "zone-boundary point k = (0.5, 0, 0)", "conduction_bottom_at": "near k = (0.5, 0.33, 0)", "least_direct_gap_eV": 4.61, "least_direct_gap_at": "near k = (0.47, 0.31, 0.02)", "band_gap_with_spin_orbit_eV": 4.45, "least_direct_gap_with_spin_orbit_eV": 4.56}, "ground_state": {"method": "r²SCAN+rVV10", "program": "dft", "energy_above_hull_meV_per_atom": 0, "band_gap_eV": 3.65, "band_gap_with_spin_orbit_eV": 3.59, "magnetic_order": "none"}, "run_times": {"this_property": ["HSE06 single point with band energies, 2 runs (36 atoms): 33 s (8 k-points, bands at 2 k-points) and 52 s (12 k-points, bands at 9 k-points) on 16 vCPUs (AMD EPYC).", "HSE06+SOC single point with band energies (36 atoms, 8 k-points, bands at 2 k-points): 2.8 min on 32 vCPUs (AMD EPYC).", "Together these used 1.9 vCPU-hours."]}}